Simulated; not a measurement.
{"formula": "Ta4CrMn", "space_group": "P4/mmm", "property": "orbital make-up of the electronic states", "method": {"name": "r²SCAN, with Löwdin's projections of the states", "program": "our DFT code", "known_error": "In our tests on 61 crystals, our DFT code and VASP agreed within 0.05 eV on a centre and 1 point on a share nine times in ten, but another choice of orbitals often changes a share by 10 to 60% of itself, and typically moves a centre by 0.1 eV, or by 0.3 for an early metal's d and 0.7 for a metal's p."}, "notes": ["Our DFT code projects the states on free atoms' orbitals, made orthogonal by Löwdin's method, and our own script averages over energy, so counts and shares are approximate.", "A shell's centre is the mean energy of the middle 80% of its filled states, over all its element's atoms, and its marks are the means around their 10% and 90% points. Its count includes its share of the bonds, so a formally empty shell has one too.", "Energies are from the Fermi level, and states are counted down to −12 eV, or −17 for Ta 5d and Cr 3d. A shell may have gaps between its marks, so its centre is a mean and needn't be a level. Weight in a distant band can pull a mark far out, and the centre too.", "Densities of states are of both spins, and are converged to about 5%, except beside narrow peaks and in dips. Those at the Fermi level are averaged over about 0.1 eV, so beside a steep edge they take in its tail.", "The rest of the states lies in shells that aren't named, such as most elements' outer s, or in no orbital, as between the atoms. Most metals' empty p shells aren't projected on, so their neighbours' counts and shares take in part of that weight.", "These states are calculated without spin–orbit coupling, which would split Ta 5d.", "The remaining notes are on the crystal's structure and ground state.", "r²SCAN puts the magnetic metals Cr, Fe and Co too low in energy beside many of their compounds, so one that has been made can seem unstable, most of all where that element is among its competing phases."], "caution": "The crystal's structure or ground state is in some doubt; see the notes after the results.", "values": {"filled_shells": {"Ta 5d": {"electrons_per_atom": 4.0, "centre_eV": -2.19, "lower_mark_eV": -4.1, "upper_mark_eV": -0.6}, "Cr 3d": {"electrons_per_atom": 5.3, "centre_eV": -1.4, "lower_mark_eV": -3.3, "upper_mark_eV": -0.3}, "Mn 3d": {"electrons_per_atom": 6.0, "centre_eV": -1.76, "lower_mark_eV": -3.5, "upper_mark_eV": -0.7}}, "states_at_the_fermi_level_per_eV_per_atom": 0.63, "mean_states_per_eV_per_atom_in_ranges_from_the_fermi_level": {"−1.5 to 0 eV": 1.37, "−0.3 to 0 eV": 0.84, "0 to 0.3 eV": 0.52, "0 to 1.5 eV": 0.61}, "shares_at_the_fermi_level_percent": {"Ta 5d": 46, "Cr 3d": 26, "Mn 3d": 10, "the rest": 18}, "states_at_the_fermi_level_per_eV_per_atom_of_its_element": {"Ta 5d": 0.43, "Cr 3d": 0.98, "Mn 3d": 0.39}}, "structure": {"cell": {"a": 3.105, "c": 9.74}, "sites": [["Ta", "2g", 0, 0, 0.3462], ["Ta", "2h", 0.5, 0.5, 0.1552], ["Cr", "1a", 0, 0, 0], ["Mn", "1d", 0.5, 0.5, 0.5]], "relaxed_in": "r²SCAN", "starting_structure": "a guess, made by putting other elements into a known structure and scaling its cell"}, "ground_state": {"method": "r²SCAN", "program": "our DFT code", "energy_above_hull_meV_per_atom": 41, "magnetic_order": "ferromagnetic", "kind_of_order_is_decided_in_this_method": false}, "notes_on_the_results": {"notes": ["Within 1.5 eV of the Fermi level the density of states, per eV and atom and averaged over about 0.1 eV, is highest (1.78) at −1.35 eV. It stays above half of that from −2.18 to −0.18 eV, which reaches beyond those 1.5 eV. Within 1.5 eV of the Fermi level it is lowest (0.33) at +0.55 eV.", "The remaining notes are on the crystal's structure and ground state.", "The magnetic order is undecided, since the lowest states are too close to rank with confidence. DFT often gives a metal weak moments that the real one lacks, so this one's may not be real."]}, "run_times": {"this_property": ["Our DFT code, r²SCAN single point with density of states (6 atoms, 484 k-points, 3,087-point k-mesh for the density of states, spin-polarised): 24 s on 16 vCPUs (AMD EPYC)."]}}